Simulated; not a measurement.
{"formula": "Sr3FeSbO7", "space_group": "I4mm", "property": "orbital make-up of the electronic states", "method": {"name": "r²SCAN+U (U = 2.5 eV on Fe), with Löwdin's projections of the states", "program": "our DFT code", "known_error": "In our tests on eleven compounds of Cr to Ni, VASP's U, which acts on other orbitals than our DFT code's, gave the d states 1 to 9 points more of the valence edge, in one made the lowest empty state another band's, and moved the d states' centre up by up to 0.4 eV and the anion's p down by up to 0.6 in the five where those were compared, while another choice of orbitals often changes a share by 10 to 60% of itself."}, "notes": ["Our DFT code projects the states on free atoms' orbitals, made orthogonal by Löwdin's method, and our own script averages over energy, so counts and shares are approximate.", "A shell's centre is the mean energy of the middle 80% of its filled states, over all its element's atoms, and its marks are the means around their 10% and 90% points. Its count includes its share of the bonds, so a formally empty shell has one too.", "What a shell has below the lowest energy that is counted, as in the 2s bands of N, O and F, is left out, so its count can be short.", "Energies are from the valence-band top, and states are counted down to −12 eV, or −17 for Sb 5s. A shell may have gaps between its marks, so its centre is a mean and needn't be a level. Weight in a distant band can pull a mark far out, and the centre too.", "The U lowers the filled states of the shell that it acts on and raises the empty ones, so these figures depend on its size.", "The shares of the highest filled and the lowest empty state are means over any states that are degenerate with them. Those within 0.3 eV can differ, since a flatter band nearby can outweigh that state.", "The rest of the states lies in shells that aren't named, such as most elements' outer s, or in no orbital, as between the atoms. Most metals' empty p shells aren't projected on, so their neighbours' counts and shares take in part of that weight.", "The empty d shell of Sr is projected on for the shares, and not for the counts.", "The d shell of Sr is wide enough to take in part of the neighbours' states, so its weight in the filled states can be too high.", "These states are calculated without spin–orbit coupling, which would split Sb 5p.", "The remaining notes are on the crystal's structure and ground state.", "In our tests on oxides, the gap in r²SCAN with a U missed measured ones by 0.5 eV on average, and was about as often too wide as too narrow.", "r²SCAN+U can choose the wrong magnetic order, or give one to a crystal that really has none."], "structure": {"cell": {"a": 3.942, "c": 21.156}, "sites": [["Sr", "2a", 0, 0, 0], ["Sr", "2a", 0, 0, 0.1647], ["Sr", "2a", 0, 0, 0.3718], ["Fe", "2a", 0, 0, 0.5752], ["Sb", "2a", 0, 0, 0.7806], ["O", "2a", 0, 0, 0.4826], ["O", "2a", 0, 0, 0.6905], ["O", "2a", 0, 0, 0.8748], ["O", "4b", 0, 0.5, 0.085], ["O", "4b", 0, 0.5, 0.2858]], "relaxed_in": "r²SCAN+U (U = 2.5 eV on Fe)", "starting_structure": "a calculated one, made by putting other elements into a structure from the Materials Project or the Crystallography Open Database and relaxing it with the learned potential PET-OMat"}, "values": {"filled_shells": {"Fe 3d": {"electrons_per_atom": 5.7, "centre_eV": -5.51, "lower_mark_eV": -6.6, "upper_mark_eV": -1.6}, "Sb 5s": {"electrons_per_atom": 0.6, "centre_eV": -9.52, "lower_mark_eV": -11.3, "upper_mark_eV": -5.1}, "Sb 5p": {"electrons_per_atom": 1.0, "centre_eV": -6.36, "lower_mark_eV": -9.1, "upper_mark_eV": -3.8}, "O 2p": {"electrons_per_atom": 5.2, "centre_eV": -3.02, "lower_mark_eV": -5.9, "upper_mark_eV": -1.3}}, "shares_within_0.3_eV_of_the_valence_band_top_percent": {"O 2p": 74, "Fe 3d": 22, "the rest": 3}, "shares_within_0.3_eV_of_the_conduction_band_bottom_percent": {"O 2p": 36, "Sb 5s": 35, "Fe 3d": 2, "Sr 4d": 2, "Sb 5p": 1, "the rest": 25}, "shares_of_the_highest_filled_state_percent": {"O 2p": 76, "Fe 3d": 21, "the rest": 3}, "shares_of_the_lowest_empty_state_percent": {"Sb 5s": 33, "O 2p": 33, "Fe 3d": 2, "Sr 4d": 1, "the rest": 30}}, "ground_state": {"method": "r²SCAN+U", "program": "our DFT code", "energy_above_hull_meV_per_atom": 36, "magnetic_order": "antiferromagnetic"}, "run_times": {"this_property": ["Our DFT code, r²SCAN+U single point with density of states, 2 runs (24 atoms, 5×5×5 k-mesh, 1,210-point k-mesh for the density of states, spin-polarised): 4.2 to 4.7 min each on 16 vCPUs (AMD EPYC).", "Of these, the runs added for the analysis of the shells (methods run: r²SCAN+U) used 67 vCPU-minutes.", "Of these, the runs added for the analysis of the band edges (methods run: r²SCAN+U) used 75 vCPU-minutes.", "A calculation may also rest on runs that weren't added for it."]}}